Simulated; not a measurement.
{"formula": "Mg6ZnCrO8", "space_group": "P4/mmm", "property": "orbital make-up of the electronic states", "method": {"name": "r²SCAN+U (U = 1 eV on Cr), with Löwdin's projections of the states", "program": "our DFT code", "known_error": "In our tests on eleven compounds of Cr to Ni, VASP's U, which acts on other orbitals than our DFT code's, gave the d states 1 to 9 points more of the valence edge, in one made the lowest empty state another band's, and moved the d states' centre up by up to 0.4 eV and the anion's p down by up to 0.6 in the five where those were compared, while another choice of orbitals often changes a share by 10 to 60% of itself."}, "notes": ["Our DFT code projects the states on free atoms' orbitals, made orthogonal by Löwdin's method, and our own script averages over energy, so counts and shares are approximate.", "A shell's centre is the mean energy of the middle 80% of its filled states, over all its element's atoms, and its marks are the means around their 10% and 90% points. Its count includes its share of the bonds, so a formally empty shell has one too.", "What a shell has below the lowest energy that is counted, as in the 2s bands of N, O and F, is left out, so its count can be short.", "In our tests against measurement (in arXiv:1505.05245 and arXiv:2007.11150), r²SCAN put the d states of Zn and Cd 1.6 to 3.2 eV too high.", "Energies are from the Fermi level, and states are counted down to −12 eV, or −17 for Zn 3d. A shell may have gaps between its marks, so its centre is a mean and needn't be a level. Weight in a distant band can pull a mark far out, and the centre too.", "The U lowers the filled states of the shell that it acts on and raises the empty ones, so these figures depend on its size.", "Densities of states are of both spins, and are converged to about 5%, except beside narrow peaks and in dips. Those at the Fermi level are averaged over about 0.1 eV, so beside a steep edge they take in its tail.", "The rest of the states lies in shells that aren't named, such as most elements' outer s, or in no orbital, as between the atoms. Most metals' empty p shells aren't projected on, so their neighbours' counts and shares take in part of that weight.", "The remaining notes are on the crystal's structure and ground state.", "r²SCAN+U can choose the wrong magnetic order, or give one to a crystal that really has none."], "caution": "The crystal's structure or ground state is in some doubt; see the notes after the results.", "structure": {"cell": {"a": 4.263, "c": 8.395}, "sites": [["Mg", "1a", 0, 0, 0], ["Mg", "1c", 0.5, 0.5, 0], ["Mg", "4i", 0, 0.5, 0.2505], ["Zn", "1b", 0, 0, 0.5], ["Cr", "1d", 0.5, 0.5, 0.5], ["O", "2e", 0, 0.5, 0.5], ["O", "2f", 0, 0.5, 0], ["O", "2g", 0, 0, 0.247], ["O", "2h", 0.5, 0.5, 0.248]], "relaxed_in": "r²SCAN+U (U = 1 eV on Cr)", "starting_structure": "a calculated one from the Materials Project"}, "values": {"filled_shells": {"Zn 3d": {"electrons_per_atom": 9.9, "centre_eV": -8.92, "lower_mark_eV": -9.8, "upper_mark_eV": -6.7}, "Cr 3d": {"electrons_per_atom": 4.5, "centre_eV": -3.62, "lower_mark_eV": -8.0, "upper_mark_eV": -1.0}, "O 2p": {"electrons_per_atom": 5.4, "centre_eV": -6.94, "lower_mark_eV": -9.1, "upper_mark_eV": -5.5}}, "states_at_the_fermi_level_per_eV_per_atom": 0.06, "mean_states_per_eV_per_atom_in_ranges_from_the_fermi_level": {"−1.5 to 0 eV": 0.039, "−0.3 to 0 eV": 0.049, "0 to 0.3 eV": 0.072, "0 to 1.5 eV": 0.068}, "shares_at_the_fermi_level_percent": {"Cr 3d": 63, "O 2p": 17, "the rest": 20}, "states_at_the_fermi_level_per_eV_per_atom_of_its_element": {"Zn 3d": 0.0, "Cr 3d": 0.6, "O 2p": 0.02}}, "ground_state": {"method": "r²SCAN+U", "program": "our DFT code", "energy_above_hull_meV_per_atom": 111, "magnetic_order": "ferromagnetic", "kind_of_order_is_decided_in_this_method": false}, "notes_on_the_results": {"notes": ["Within 1.5 eV of the Fermi level the density of states, per eV and atom and averaged over about 0.1 eV, is highest (0.15) at +0.55 eV. It stays above half of that from +0.18 to +0.72 eV. Within 1.5 eV of the Fermi level it is lowest (0.020) at the lower end of that range.", "The remaining notes are on the crystal's structure and ground state.", "The magnetic order is undecided, since the lowest states are too close to rank with confidence.", "The Cr ions lie on a symmetry axis and, by a rough count from the net moment, may have their d level partly filled, and no run started from a Jahn–Teller distortion that alternates from ion to ion. So r²SCAN+U could have missed a gap that needs such a distortion, or an order of the orbitals or charges.", "The electrons with a U may settle in several states, and this is the lowest that a search found in this cell.", "The ground state's Fermi level lies about 1.6 eV above a gap of about 0.6 eV, with 1 electron between them for every 16 atoms.", "The crystal comes out as a metal with its U, which suits insulators: a U favours moments, and an order of charges or orbitals that would open a gap can be missed."]}, "run_times": {"this_property": ["Our DFT code, r²SCAN+U single point with density of states (16 atoms, 320 k-points, 2,048-point k-mesh for the density of states, spin-polarised): 32 s on 16 vCPUs (AMD EPYC)."]}}